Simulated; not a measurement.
{"formula": "La8RuPd2", "space_group": "C2/m", "property": "magnetic ground state among collinear orders", "method": {"name": "r²SCAN", "program": "dft", "known_error": "On metals with no moment on V to Ni or in an f shell in our tests, it told rightly whether a magnet has a net moment or is an antiferromagnet in 4 of 7, gave moments to 7 of 18 that have no magnetic order, and made weak magnets' moments several times too large. Its competing phases and elements may have used any of our builds. Put on one zero, their energies agreed within 0.13 meV per atom in nine of ten, but about one magnetic run in fifty ended in another state."}, "notes": ["The moments are spins alone, and a site's is that within a sphere whose radius is about 0.4 of its atom's shortest bond.", "A label such as La1 counts that element's sites, in the structure's order.", "The polarisation is averaged over about 0.1 eV."], "caution": "Some of these results are doubtful; see the notes after them.", "values": {"magnetic_order": "ferromagnetic", "kind_of_order_is_decided_in_this_method": false, "net_moment_μB_per_formula_unit": 1.09, "magnetisation_T": 0.036, "site_moments_μB": {"La1": 0.09, "La2": 0.05, "La3": -0.05, "La4": 0.07}, "spin_polarisation_at_fermi_level_percent": 20, "list_of_orders": [{"order": "parallel spins", "energy_meV_per_magnetic_atom": -1.9}, {"order": "no moments", "energy_meV_per_magnetic_atom": 0}]}, "structure": {"cell": {"a": 19.207, "b": 4.041, "c": 9.255, "beta": 93.67}, "sites": [["La", "4i", 0.0946, 0, 0.5334], ["La", "4i", 0.1493, 0, 0.9767], ["La", "4i", 0.2765, 0, 0.6648], ["La", "4i", 0.4888, 0, 0.793], ["Ru", "2a", 0, 0, 0], ["Pd", "4i", 0.333, 0, 0.2649]], "relaxed_in": "r²SCAN", "starting_structure": "a calculated one from the Alexandria database"}, "ground_state": {"method": "r²SCAN", "program": "dft", "energy_above_hull_meV_per_atom": 51}, "notes_on_the_results": {"notes": ["By their coarse meshes of k-points, the list's energies can be several meV off.", "The magnetic order is undecided, since a rougher run with opposed spins, which are slight within the atomic spheres, ended near or below parallel spins and wasn't followed up. The values are for the lowest of the other states. DFT often gives a metal weak moments that the real one lacks, so this one's may not be real.", "No state is clearly lower than this one, of those found from 11 collinear starts. The list's distances and energies, per La, are from rougher runs with fewer k-points, on the structure relaxed from parallel spins. With the two compared states relaxed and with the full k-points, the best other state lies 4.9 meV per La higher. One rougher run, whose opposed spins are slight within the atomic spheres, ended level with parallel spins, and isn't counted among the other states. So parallel spins may lead by less or not at all."]}}